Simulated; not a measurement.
{"formula": "YRh4Si2", "space_group": "Pnma", "property": "a calculation that gave no result", "of": {"calculation": "a search for hops in a learned potential", "settings": {"ion": "Rh", "by": "vacancy"}}, "method": {"name": "a search for hops in a learned potential, for the crystal as relaxed in r²SCAN", "program": "UPET 0.3.1, and the DFT code"}, "structure": {"cell": {"a": 11.206, "b": 4.091, "c": 9.035}, "sites": [["Y", "4c", 0.1757, 0.25, 0.1492], ["Rh", "4c", -0.0002, 0.25, 0.8852], ["Rh", "4c", 0.1544, 0.25, 0.4933], ["Rh", "4c", 0.2308, 0.25, 0.8185], ["Rh", "4c", 0.4411, 0.25, 0.1734], ["Si", "4c", 0.3637, 0.25, 0.412], ["Si", "4c", 0.442, 0.25, 0.8841]], "relaxed_in": "r²SCAN", "starting_structure": "a calculated one from the Materials Cloud three-dimensional crystals database, as copied in the data set Massive Atomic Diversity"}, "ground_state": {"method": "r²SCAN", "program": "dft", "energy_above_hull_meV_per_atom": 8, "magnetic_order": "none"}, "notes_on_the_results": {"notes": ["No barrier is given for Rh by vacancies, since the lowest path that was found between Rh's own sites needs a hop of 2.89 Å, while Si's lie 2.32 Å from them, so that a cycle of jumps through those, which isn't tried, may be lower. So DFT had no sound path to calculate. The search ran in the learned potential PET-MAD, in a supercell of 84 atoms that repeats every 9.0 Å, with the crystal's lattice held. The vacancy and its saddles were then relaxed again in a cell of 168 atoms (14.4 Å), whose energies are given. The vacancy is lowest at Rh3. It is 0.67 eV higher at Rh1, 1.17 eV higher at Rh2 and 1.28 eV higher at Rh4. Energies are counted from the vacancy's lowest form. The vacancy's lowest hops are one from Rh3 to Rh1, of 2.66 Å in the ac plane, with its saddle at 1.00 eV; one from Rh3 to Rh2, of 2.89 Å, at 1.56 eV; one from Rh2 to Rh4, of 2.82 Å, at 1.93 eV; one from Rh1 to Rh1, of 2.91 Å along ⟨021⟩, at 2.10 eV; one from Rh2 to Rh4, of 2.82 Å in the ac plane, at 2.13 eV. Of 19 candidate hops, 8 were followed to a saddle. The search dropped 7 of the 19 beforehand, for lying over about 5 eV halfway or for sliding to another resting place. As the potential relaxes them, without DFT, the hops that it followed to a saddle cross the crystal along b at 1.56 eV, which fails a check and may be far off. That figure doesn't count as a value. Every barrier, place, length and energy here, but the perfect crystal's, comes from structures that the learned potential relaxed and DFT didn't. Within one search, any second potential only recalculates the energies, with no atom moved, and its figures aren't given here."]}, "run_times": {"this_calculation": ["The learned potential PET-MAD, relaxations and nudged elastic bands for a vacancy's hops, then single points of the smaller cell in PET-OMat (83 atoms, at least 8 paths, minima and saddles relaxed again with 167 atoms): 4.5 min on 16 vCPUs (AMD EPYC)."]}}